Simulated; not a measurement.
{"formula": "Cr3GaN", "space_group": "P-4m2", "property": "magnetic ground state among collinear orders", "method": {"name": "r²SCAN", "program": "dft", "known_error": "On metals of V to Ni other than oxides and halides in our tests, it told rightly whether a magnet has a net moment or is an antiferromagnet in 82 of 96, made strong magnets' net moments 14% too large on average, and gave moments to 13 of 22 that have no magnetic order."}, "notes": ["The moments are spins alone, and a site's is that within a sphere whose radius is about 0.4 of its atom's shortest bond.", "A label such as Cr2 counts that element's sites, in the structure's order.", "r²SCAN can give a metal moments that are too large, or that the real one lacks, and can choose the wrong order.", "r²SCAN puts the magnetic metals Cr, Fe and Co too low in energy beside many of their compounds, so this crystal's energy above the hull may be too high."], "caution": "Some of these results are doubtful; see the notes after them.", "structure": {"cell": {"a": 3.977, "c": 3.963}, "sites": [["Cr", "1a", 0, 0, 0], ["Cr", "2g", 0, 0.5, 0.445], ["Ga", "1b", 0.5, 0.5, 0], ["N", "1d", 0, 0, 0.5]], "relaxed_in": "r²SCAN", "starting_structure": "a calculated one from the Materials Project"}, "values": {"magnetic_order": "antiferromagnetic", "kind_of_order_is_decided_in_this_method": true, "net_moment_μB_per_formula_unit": 0.0, "site_moments_μB": {"Cr2": [2.4, -2.4], "Cr1": [2.43, -2.43], "Ga": [0.03, -0.03]}, "list_of_orders": [{"order": "the ground state's order (spins opposed in 2/3 of the Cr–Cr pairs at 2.80 Å and 1/3 of the bridged Cr–Cr pairs at 3.96 Å)", "energy_meV_per_magnetic_atom": -162}, {"order": "spins opposed in 2/3 of the Cr–Cr pairs at 2.80 Å and none of the bridged Cr–Cr pairs at 3.96 Å", "energy_meV_per_magnetic_atom": -145}, {"order": "spins opposed in half of the Cr–Cr pairs at 2.80 Å and all of the bridged Cr–Cr pairs at 3.96 Å", "energy_meV_per_magnetic_atom": -119}, {"order": "parallel spins", "energy_meV_per_magnetic_atom": 0}]}, "ground_state": {"method": "r²SCAN", "program": "dft", "energy_above_hull_meV_per_atom": 41}, "notes_on_the_results": {"notes": ["By their coarse meshes of k-points, the list's energies can be several meV off.", "The crystal's relaxation began in space group Pm-3m with 5 atoms in the primitive cell, and didn't keep that symmetry.", "Spins are opposed in all of the Cr1–Cr2 pairs at 2.66 Å and in all of the Cr2–Cr2 pairs at 2.85 Å. The pairs that N bridges at over 140° are Cr–N–Cr at 3.97 Å (167 to 180°), 1/3 opposed.", "This is the lowest state found from six collinear starts. The list's distances and energies, per Cr, are from rougher runs with fewer k-points, on the structure relaxed from parallel spins. With the two compared states relaxed and with the full k-points, this state lies 235 meV per Cr below parallel spins. The list leaves out further states, from −95 up.", "By our own fit to the orders' energies, the Cr–Cr pairs at 2.80 Å favour opposed spins, yet this order has 1/3 of them parallel. So a non-collinear order, which this search leaves out, may be lower."]}}